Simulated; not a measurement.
{"formula": "Na2CoU2(C2O4)6·4H2O", "space_group": "P-1", "property": "magnetic ordering temperature, exchange couplings and magnons", "method": {"name": "r²SCAN+U (U = 2.3 eV on Co and 1 eV on uranium) fit to collinear orders' energies, with a classical Monte Carlo", "program": "The DFT code and UppASD 6.0.2", "known_error": "On oxides and fluorides with a U it was mostly too low, and came within a quarter of the measured ordering temperature for 7 of 9 in our first test but only 1 of 11 in a second, where it gave 0.1 to 2 times the measured one, and it was far too high for a ferromagnetic iodide."}, "notes": ["These values belong to the calculated collinear order, which may well not be the real one, and another order would have others.", "The couplings are from the energies of collinear orders, with the relaxed crystal held. 14 runs were made, in cells of up to 106 atoms. The k-meshes have 12 to 18 points.", "The Curie–Weiss temperature is much rougher than an ordering temperature, and can have the wrong sign where couplings compete.", "With a U the couplings and magnons may still be too strong. Classical spins order too low, which can hide that in the temperature.", "The remaining notes are on the crystal's structure and ground state.", "The ground state's moments on uranium are the spins alone, without the orbital moments that spin–orbit coupling brings. The real moments on uranium, and their order, may be quite different, or they may vanish.", "In our tests on oxides, the gap in r²SCAN with a U missed measured ones by 0.5 eV on average, and was about as often too wide as too narrow.", "With spin–orbit coupling a gap in r²SCAN+U is usually too narrow, so it needn't be nearer the real one than the gap without.", "r²SCAN+U can choose the wrong magnetic order, or give one to a crystal that really has none."], "caution": "Some of these results are doubtful; see the notes after them.", "structure": {"cell": {"a": 6.458, "b": 7.827, "c": 12.785, "alpha": 76.56, "beta": 85.22, "gamma": 68.55}, "sites": [["Na", "2i", 0.2537, 0.8292, 0.2876], ["Co", "1a", 0, 0, 0], ["U", "2i", 0.2644, 0.3327, 0.3029], ["H", "2i", 0.1484, 0.1998, 0.8294], ["H", "2i", 0.2523, 0.989, 0.8186], ["H", "2i", 0.3205, 0.0512, 0.097], ["H", "2i", 0.4188, 0.8456, 0.0754], ["C", "2i", 0.0253, 0.5905, 0.4787], ["C", "2i", 0.1885, 0.7591, 0.7272], ["C", "2i", 0.1963, 0.589, 0.0597], ["C", "2i", 0.282, 0.5528, 0.7197], ["C", "2i", 0.3079, 0.3869, 0.0414], ["C", "2i", 0.4724, 0.9306, 0.4751], ["O", "2i", 0.0188, 0.1629, 0.2709], ["O", "2i", 0.0443, 0.2847, 0.4682], ["O", "2i", 0.1349, 0.5977, 0.3927], ["O", "2i", 0.1346, 0.7237, 0.9814], ["O", "2i", 0.1449, 0.4732, 0.7228], ["O", "2i", 0.1996, 0.071, 0.8702], ["O", "2i", 0.1757, 0.5992, 0.1577], ["O", "2i", 0.2848, 0.9391, 0.099], ["O", "2i", 0.3277, 0.2605, 0.1284], ["O", "2i", 0.3283, 0.8343, 0.7319], ["O", "2i", 0.3683, 0.3593, 0.9513], ["O", "2i", 0.3875, 0.9947, 0.3822], ["O", "2i", 0.4861, 0.2324, 0.4708], ["O", "2i", 0.4892, 0.4806, 0.7114]], "relaxed_in": "r²SCAN+U (U = 2.3 eV on Co and 1 eV on uranium)", "starting_structure": "a measured one from the Crystallography Open Database"}, "values": {"curie_temperature_K": null}, "ground_state": {"method": "r²SCAN+U", "program": "dft", "energy_above_hull_meV_per_atom": 46, "magnetic_order": "ferromagnetic", "kind_of_order_is_decided_in_this_method": false}, "notes_on_the_results": {"notes": ["Because of the f moments of U, none of the figures below is given as a value.", "They are fitted to E = −Σ J e·e over pairs of unit vectors, so a positive J favours parallel spins. There are 7 couplings, out to 6.5 Å, which take in those of longer bonds. Of the couplings, 2 are too small to tell from none, and taken as none. The fit misses the energies by 0.00 meV per spin, where those energies span 0.26 meV per spin. The spins are Co 3.0 and U 2.0 μB, by the orders' net moments. Spin–orbit coupling is left out, and the functional describes the f moments of U badly, so what follows may be far from the truth. One of the orders lies 0.17 meV per spin below the calculated order.", "The chief couplings in meV, each with the first atom's number of such neighbours: Co–U +0.07 (2 at 5.51 Å); U–U −0.09 (1 at 6.37 Å), −0.04 (1 at 6.37 Å), −0.04 (2 at 6.46 Å); Co–Co −0.05 (2 at 6.46 Å).", "All of one atom's couplings add up to: Co +0.04, U −0.14 meV.", "Cooled in UppASD, the model ends in another collinear order, 0.17 meV per spin below this order. In that state the U–U pairs at 6.37 Å that are parallel in this order have a mean cosine of −1.00, and the U–U pairs at 6.46 Å that are parallel in this order have a mean cosine of −1.00.", "In a classical Monte Carlo (UppASD) the cooled state orders at 0.62 K, against 1.00 K in mean field. That state isn't the collinear order that was calculated. The Curie–Weiss temperature is −0.20 K for these classical spins.", "With the same couplings, quantum spins that all had one S would have mean-field and Curie–Weiss temperatures (S + 1)/S times as large as these classical ones. But the model's moments differ in size, and if the real spins do too, no such factor holds.", "The remaining notes are on the crystal's structure and ground state.", "The magnetic order is undecided, since the lowest states are too close to rank with confidence.", "The gap depends on the order: in r²SCAN+U and on the same k-points, another state, with opposed spins and no net moment, has a gap that is 0.09 eV wider.", "The ground state's band edges weren't searched for again with spin–orbit coupling, so its gap with that may be too wide."]}, "run_times": {"this_property": ["r²SCAN+U single point, 14 runs (spin-polarised): from 44 s (53 atoms, 18 k-points) to 4.6 min (106 atoms, 12 k-points) on 16 vCPUs (AMD EPYC), summing to 37 min.", "UppASD, classical Heisenberg Monte Carlo temperature scan with the model's ground state (3 spins and 7 couplings per cell, supercells of some thousands of spins): 18 s on 16 vCPUs (Intel Xeon).", "Together these used 9.9 vCPU-hours."]}}